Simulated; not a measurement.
{"material": "amorphous SiO₂/largely crystalline HfO₂ with an oxide layer of 50% Ce and 50% Mg", "family": "dipole layers between amorphous silica and largely crystalline hafnia", "design": {"dopant": "Ce", "codopant": "Mg", "share": 50}, "added_cations_1e14_per_cm2": {"Ce": 3.63, "Mg": 3.63}, "method": "Learned potentials made this structure. NEP89 quenched the two films, and PET-MAD relaxed them, and then, with every mass set to 25 u, melted the middle of the stack at 5000 K, held it at 3200 K for 4.5 ps, cooled it to 1400 K in 9 ps and then to 100 K, and relaxed it. r²SCAN at 500 eV (PAW, Γ point, dipole correction) then relaxed it for up to 12 steps, towards 0.12 eV/Å. Atoms tagged 0 stayed where the potentials put them, and those tagged 2 moved as one body. The undoped stacks' and crystalline oxides' values were calculated beforehand in the DFT code, with the same PAW files. A threshold shift is the vacuum step of a blank, which is the same stack with a layer of HfO₂, less this stack's.", "check_against_measurements": "This method missed its check: for six elements, differences between mean shifts were 0.32 V off, where 0.25 was allowed and predicting no change gives 0.44. That supports a large change's direction, and not its size. The other quantities are unchecked. No measured shift was compared for Ce.", "limits": "There is no silicon channel, gate metal or fixed charge, and the layer was put at the interface by hand. The potentials have no explicit long-range electrostatics. PET-MAD's energies favour large dipoles more than r²SCAN's do, so it probably exaggerates differences between layers. The slab's free faces can set its gap. The melt's height is fixed by an assumed volume for each oxide, which the added thickness mostly repeats.", "note": "This is one small glass. Its step scatters from glass to glass by 0.6 to 1.2 V, depending on the layer, so only the mean of many is a prediction. A state's shares are as the DFT code divides it among the atoms, and another division would give other shares.", "zero_of_the_shifts": "The blank only adds HfO₂ to HfO₂, which should shift nothing, yet its vacuum step lies 0.26 ± 0.05 V from that of the stack with no layer, for an unknown cause. So the zero of these shifts is unsure by about that much, and those from the blank were mostly more negative than the measured ones.", "threshold_shift_of_all_cells_V": {"mean": -0.422, "standard_error": 0.064, "cells": 125, "mean_from_the_stack_with_no_layer": -0.147}, "r2SCAN": {"vacuum_step_hafnia_less_silica_eV": -0.784, "slab_gap_eV": 1.027, "highest_filled_state_shares": {"Si": 0.0, "O": 0.94, "Hf": 0.04, "Ce": 0.01, "Mg": 0.0}, "lowest_empty_state_shares": {"Si": 0.0, "O": 0.04, "Hf": 0.0, "Ce": 0.96, "Mg": 0.0}, "threshold_shift_V": -0.76, "largest_force_left_eV_per_angstrom": 0.083, "dopants": {"Ce": {"effective_coordination_number": 5.19, "oxygen_bond_angstrom": 2.239, "share_of_its_oxygens_on_Si": 0.33, "share_of_its_oxygens_on_Hf": 0.67}, "Mg": {"effective_coordination_number": 3.94, "oxygen_bond_angstrom": 1.963, "share_of_its_oxygens_on_Si": 0.6, "share_of_its_oxygens_on_Hf": 0.4}}, "Si_O_Si_bridges": 42, "oxygens_on_one_Si": 12, "O_O_bonds": 0}, "structure_from_the_learned_potentials": {"cell_angstrom": [10.5, 10.5, 29.0], "elements": "Si O Si Si Si O O O O Si O O Si O O O O O Si O O Si O O Si Si O Si O Si O O O O Si O O Si O Si O O O Si Si O Si Si Si O Si O O O Si O O O O O O O O Si O O O O O Si O O Hf O Hf O O O O O O Hf O O O Hf Hf O Hf O O Hf Hf Hf O O Hf O Hf O O Hf Hf Hf O Hf O O O Hf O O Hf Hf Hf O O O O O O Hf O O Hf O O O O O O O O O O Hf O O Hf Hf O O O O O O O O Ce O Mg O Mg Ce O O Mg Ce O Ce O Mg O O", "tags": "00001001110001000001110011011001110110111000011011000011100110111100100022121212221221212222211121112112212222112212212112211122222111111211111111111111111111111111", "positions_angstrom": [[8.664, 9.329, 6.49], [10.185, 8.838, 6.429], [7.684, 6.596, 6.343], [7.259, 2.282, 8.769], [9.498, 7.696, 11.273], [2.057, 10.131, 6.411], [5.978, 1.662, 7.975], [5.105, 4.116, 13.154], [6.3, 5.927, 15.339], [2.753, 2.364, 9.295], [9.453, 3.037, 5.496], [3.985, 9.291, 7.886], [4.941, 5.082, 6.516], [8.741, 0.65, 12.574], [10.035, 4.465, 7.745], [1.264, 8.725, 8.475], [8.048, 9.364, 8.01], [1.68, 3.224, 8.542], [7.469, 8.053, 8.81], [3.64, 0.692, 12.17], [3.264, 7.698, 9.839], [2.074, 0.584, 11.653], [6.226, 5.941, 6.0], [8.746, 0.332, 5.88], [5.211, 4.396, 9.488], [4.463, 5.32, 12.325], [8.416, 2.32, 7.654], [7.656, 1.585, 11.763], [4.056, 3.224, 9.719], [5.539, 1.998, 6.43], [4.389, 0.881, 6.159], [0.641, 4.812, 10.203], [9.374, 6.324, 12.081], [7.794, 1.502, 10.105], [3.386, 0.126, 7.2], [1.986, 1.954, 10.715], [0.347, 4.032, 12.788], [2.026, 5.938, 6.364], [9.742, 8.811, 12.442], [5.004, 10.32, 11.751], [6.68, 3.718, 9.312], [6.88, 1.986, 5.507], [7.811, 8.13, 5.742], [4.512, 8.522, 9.188], [0.859, 4.606, 8.659], [6.142, 0.932, 12.0], [9.947, 10.25, 13.188], [1.22, 8.806, 6.853], [1.188, 3.39, 14.051], [5.109, 5.338, 10.788], [9.922, 4.499, 6.116], [8.8, 5.603, 5.721], [1.813, 5.718, 7.965], [5.887, 7.891, 8.669], [4.073, 8.059, 13.541], [0.869, 0.438, 12.691], [5.026, 9.164, 12.827], [4.932, 5.23, 8.12], [3.539, 5.602, 5.898], [0.56, 7.614, 10.673], [2.024, 9.821, 10.671], [0.9, 5.006, 5.6], [4.973, 9.685, 10.271], [1.772, 8.406, 9.942], [8.255, 8.023, 10.257], [2.823, 5.314, 12.188], [4.967, 3.49, 6.206], [1.839, 7.519, 6.111], [4.811, 6.706, 13.074], [8.409, 1.913, 6.083], [7.998, 6.759, 7.958], [3.024, 1.074, 8.444], [6.076, 5.25, 21.978], [7.188, 3.5, 21.687], [4.951, 0.106, 19.241], [9.909, 10.498, 21.49], [1.249, 4.741, 14.996], [7.518, 1.751, 23.501], [7.74, 3.059, 12.322], [4.709, 1.747, 23.453], [9.908, 3.493, 21.486], [3.412, 10.497, 23.076], [10.068, 9.951, 14.812], [1.94, 10.496, 21.684], [7.189, 0.002, 21.688], [8.703, 7.002, 18.987], [0.824, 1.747, 21.967], [4.816, 7.869, 17.505], [0.826, 8.747, 21.969], [2.267, 8.748, 23.499], [2.267, 1.75, 23.493], [8.664, 3.497, 23.074], [0.826, 5.246, 21.968], [10.494, 8.537, 16.369], [6.902, 6.721, 18.297], [6.925, 0.124, 18.288], [6.077, 8.751, 21.976], [0.952, 8.706, 19.822], [5.124, 6.937, 19.296], [1.622, 10.393, 17.004], [4.66, 10.5, 21.494], [1.603, 6.939, 18.997], [10.227, 3.6, 19.376], [8.663, 10.5, 23.076], [7.52, 5.248, 23.504], [1.645, 0.1, 19.069], [9.961, 1.748, 23.446], [4.71, 5.249, 23.452], [1.938, 6.997, 21.686], [6.073, 1.75, 21.977], [0.139, 3.55, 17.367], [5.584, 1.972, 14.815], [3.412, 6.996, 23.078], [3.41, 3.497, 23.077], [8.482, 0.105, 19.52], [9.907, 6.996, 21.486], [4.71, 8.747, 23.449], [8.133, 1.85, 15.934], [2.267, 5.247, 23.498], [6.804, 9.709, 15.482], [5.874, 1.896, 19.886], [8.666, 6.998, 23.077], [7.52, 8.754, 23.503], [3.27, 1.39, 19.309], [7.166, 3.78, 18.713], [2.498, 2.821, 13.344], [4.659, 6.998, 21.493], [9.962, 5.245, 23.443], [4.659, 3.498, 21.494], [1.939, 3.499, 21.681], [9.962, 8.743, 23.445], [3.263, 9.329, 18.939], [8.848, 4.667, 14.563], [8.156, 4.579, 17.041], [0.39, 2.237, 14.819], [9.964, 5.123, 16.166], [8.684, 4.995, 19.567], [7.188, 7.001, 21.693], [3.379, 9.124, 16.833], [6.313, 0.939, 16.34], [5.784, 4.951, 19.782], [5.718, 8.794, 19.944], [3.352, 6.123, 18.978], [9.978, 10.431, 18.227], [8.484, 8.711, 19.894], [1.799, 7.815, 17.091], [10.426, 7.018, 15.105], [0.697, 1.814, 19.844], [1.033, 6.419, 13.217], [0.918, 5.198, 19.874], [4.243, 3.082, 19.66], [4.173, 8.411, 15.104], [4.361, 2.351, 13.394], [6.597, 7.805, 16.192], [6.023, 3.009, 17.272], [10.382, 6.462, 17.838], [8.966, 4.473, 12.574], [6.818, 3.931, 15.175], [4.576, 0.241, 17.16], [10.047, 1.464, 16.524], [2.483, 8.006, 13.178], [1.733, 3.844, 11.471], [8.587, 2.318, 19.068], [8.725, 8.145, 17.112]]}, "structure_after_r2SCAN": {"cell_angstrom": [10.5, 10.5, 29.0], "elements": "Si O Si Si Si O O O O Si O O Si O O O O O Si O O Si O O Si Si O Si O Si O O O O Si O O Si O Si O O O Si Si O Si Si Si O Si O O O Si O O O O O O O O Si O O O O O Si O O Hf O Hf O O O O O O Hf O O O Hf Hf O Hf O O Hf Hf Hf O O Hf O Hf O O Hf Hf Hf O Hf O O O Hf O O Hf Hf Hf O O O O O O Hf O O Hf O O O O O O O O O O Hf O O Hf Hf O O O O O O O O Ce O Mg O Mg Ce O O Mg Ce O Ce O Mg O O", "tags": "00001001110001000001110011011001110110111000011011000011100110111100100022121212221221212222211121112112212222112212212112211122222111111211111111111111111111111111", "positions_angstrom": [[8.664, 9.329, 6.49], [10.185, 8.838, 6.429], [7.684, 6.596, 6.343], [7.259, 2.282, 8.769], [9.472, 7.695, 11.232], [2.057, 10.131, 6.411], [5.978, 1.662, 7.975], [4.969, 4.014, 13.101], [5.731, 5.523, 15.419], [2.752, 2.36, 9.292], [9.453, 3.037, 5.496], [3.985, 9.291, 7.886], [4.941, 5.082, 6.516], [8.747, 0.654, 12.509], [10.035, 4.465, 7.745], [1.264, 8.725, 8.475], [8.048, 9.364, 8.01], [1.68, 3.224, 8.542], [7.469, 8.053, 8.81], [3.611, 0.679, 12.156], [3.265, 7.685, 9.835], [2.045, 0.555, 11.629], [6.226, 5.941, 6.0], [8.746, 0.332, 5.88], [5.2, 4.398, 9.494], [4.367, 5.264, 12.316], [8.416, 2.32, 7.654], [7.613, 1.545, 11.738], [4.055, 3.216, 9.717], [5.539, 1.998, 6.43], [4.389, 0.881, 6.159], [0.603, 4.815, 10.192], [9.306, 6.31, 12.013], [7.794, 1.495, 10.087], [3.386, 0.126, 7.2], [1.961, 1.928, 10.696], [0.188, 4.021, 12.705], [2.026, 5.938, 6.364], [9.699, 8.793, 12.404], [4.966, 10.286, 11.733], [6.673, 3.72, 9.313], [6.88, 1.986, 5.507], [7.811, 8.13, 5.742], [4.512, 8.522, 9.188], [0.859, 4.606, 8.659], [6.161, 0.806, 11.97], [9.909, 10.23, 13.142], [1.22, 8.806, 6.853], [0.953, 3.324, 13.991], [5.078, 5.338, 10.805], [9.922, 4.499, 6.116], [8.8, 5.603, 5.721], [1.813, 5.718, 7.965], [5.887, 7.891, 8.669], [3.851, 8.03, 13.396], [0.861, 0.366, 12.682], [4.91, 9.063, 12.736], [4.932, 5.23, 8.12], [3.539, 5.602, 5.898], [0.519, 7.599, 10.626], [2.014, 9.813, 10.634], [0.9, 5.006, 5.6], [4.947, 9.708, 10.236], [1.767, 8.381, 9.939], [8.216, 8.04, 10.258], [2.738, 5.233, 12.159], [4.967, 3.49, 6.206], [1.839, 7.519, 6.111], [4.664, 6.645, 13.139], [8.409, 1.913, 6.083], [7.998, 6.759, 7.958], [3.024, 1.074, 8.444], [5.705, 5.178, 21.824], [6.817, 3.428, 21.534], [4.75, 0.051, 19.112], [9.538, 10.426, 21.336], [1.026, 4.654, 14.948], [7.148, 1.679, 23.348], [7.614, 3.012, 12.319], [4.339, 1.675, 23.3], [9.537, 3.421, 21.332], [3.041, 10.425, 22.923], [9.941, 9.897, 14.754], [1.569, 10.424, 21.531], [6.818, -0.07, 21.534], [8.241, 6.748, 18.676], [0.453, 1.675, 21.813], [4.369, 7.771, 17.3], [0.455, 8.675, 21.816], [1.897, 8.676, 23.346], [1.896, 1.678, 23.339], [8.293, 3.425, 22.921], [0.455, 5.174, 21.814], [10.014, 8.427, 16.271], [6.412, 6.602, 18.082], [6.682, 0.043, 18.234], [5.706, 8.679, 21.822], [0.639, 8.759, 19.713], [4.711, 6.883, 19.122], [1.489, 10.712, 17.051], [4.289, 10.428, 21.34], [1.193, 6.944, 18.942], [9.869, 3.53, 19.232], [8.292, 10.428, 22.923], [7.15, 5.176, 23.35], [1.538, 0.121, 19.06], [9.591, 1.676, 23.292], [4.339, 5.177, 23.299], [1.567, 6.925, 21.532], [5.703, 1.678, 21.823], [-0.089, 3.522, 17.255], [5.438, 1.761, 14.692], [3.042, 6.924, 22.924], [3.039, 3.425, 22.923], [8.349, -0.109, 19.285], [9.536, 6.924, 21.332], [4.339, 8.675, 23.296], [7.978, 1.667, 15.849], [1.896, 5.175, 23.345], [6.544, 9.464, 15.407], [5.611, 1.926, 19.701], [8.295, 6.926, 22.924], [7.149, 8.682, 23.35], [3.066, 1.389, 19.28], [6.804, 3.54, 18.642], [2.29, 2.753, 13.33], [4.288, 6.926, 21.339], [9.591, 5.173, 23.289], [4.288, 3.426, 21.34], [1.568, 3.427, 21.528], [9.591, 8.671, 23.292], [3.054, 9.292, 18.836], [8.59, 4.722, 14.448], [7.941, 4.485, 16.969], [0.05, 2.18, 14.626], [9.676, 5.098, 16.07], [8.275, 4.848, 19.454], [6.817, 6.929, 21.539], [3.046, 9.168, 16.727], [6.172, 0.721, 16.215], [5.359, 4.836, 19.582], [5.42, 8.699, 19.779], [2.913, 6.12, 18.823], [9.478, 10.04, 17.673], [8.206, 8.49, 19.554], [1.357, 8.031, 17.059], [10.337, 6.95, 14.926], [0.294, 1.671, 19.64], [0.902, 6.325, 13.161], [0.516, 5.147, 19.73], [3.948, 3.136, 19.492], [3.742, 8.459, 14.94], [4.147, 2.302, 13.408], [6.082, 7.492, 15.915], [5.829, 2.833, 17.089], [10.096, 6.444, 17.701], [8.796, 4.478, 12.498], [6.65, 3.707, 15.071], [4.374, 0.175, 17.056], [9.949, 1.415, 16.46], [2.332, 7.932, 12.855], [1.627, 3.787, 11.447], [8.331, 2.153, 18.874], [8.272, 7.557, 16.642]]}, "run_times": ["melt and quench of 2 cells with the learned potential PET-MAD, 64 runs (164 atoms): 2,116 to 5,305 s each on 4 vCPUs (AMD EPYC, Intel Xeon).", "r²SCAN relaxation, 128 runs (164 atoms): 418 to 20,547 s each on 16 vCPUs (AMD EPYC, Intel Xeon).", "HSE06 single point, 4 runs (164 atoms): 503 to 865 s each on 16 vCPUs (AMD EPYC, Intel Xeon)."]}